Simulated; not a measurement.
{"formula": "Ce3NpPu2P6", "space_group": "C2/m", "property": "a calculation that gave no result", "of": {"calculation": "relaxation and ground state"}, "method": {"name": "r²SCAN", "program": "dft"}, "structure": {"left_out_as_possibly_compressed": true, "relaxed_in": null, "starting_structure": "a calculated one from the Alexandria database"}, "notes_on_the_results": {"notes": ["The electrons settled in another state when the bands were calculated."]}, "run_times": {"relaxation_and_ground_state": ["The learned potential PET-OMat, first guess at the structure, which DFT may not use (12 atoms): 10 s on 4 vCPUs (AMD EPYC).", "r²SCAN single point (12 atoms, 36 k-points, spin-polarised): 7.8 min on 4 vCPUs (Intel Xeon).", "r²SCAN single point, 53 runs (spin-polarised): from 34 s (12 atoms, 5×5×5 k-mesh, light settings) to 2.7 h (24 atoms, 144 k-points) on 16 vCPUs, summing to 21 h.", "r²SCAN single point, 3 runs (24 atoms, 72 k-points, spin-polarised, light settings): 30 to 50 min each on 32 vCPUs (Intel Xeon), summing to 2.0 h.", "r²SCAN relaxation, with its SCF unconverged, 4 runs (spin-polarised): from 7.5 min (24 atoms, 75 k-points) to 35 min (24 atoms, 75 k-points, 2 steps) on 16 vCPUs (Intel Xeon), summing to 64 min.", "r²SCAN relaxation, with its SCF unconverged (24 atoms, 75 k-points, spin-polarised): 68 min on 32 vCPUs (Intel Xeon).", "r²SCAN relaxation, 2 runs (spin-polarised): 8.2 min (24 atoms, 75 k-points, 6 steps) and 37 min (12 atoms, 135 k-points, 7 steps) on 16 vCPUs.", "r²SCAN relaxation, 5 runs (spin-polarised): from 25 min (12 atoms, 288 k-points, 4 steps) to 80 min (24 atoms, 144 k-points, 5 steps) on 32 vCPUs (Intel Xeon), summing to 4.9 h.", "r²SCAN single point, with its SCF unconverged, 16 runs (spin-polarised): from 88 s (24 atoms, 60 k-points, light settings) to 1.7 h (24 atoms, 144 k-points) on 16 vCPUs, summing to 3.8 h.", "r²SCAN single point with band energies, with its SCF unconverged, 3 runs (24 atoms, 144 k-points, bands at 131 k-points, spin-polarised): 4.8 to 49 min each on 16 vCPUs, summing to 62 min.", "r²SCAN single point with band energies, 2 runs (24 atoms, 144 k-points, bands at 131 k-points, spin-polarised): 21 to 31 min each on 16 vCPUs (AMD EPYC).", "r²SCAN single point with band energies, 2 runs (24 atoms, 144 k-points, bands at 131 k-points, spin-polarised): 11 to 17 min each on 32 vCPUs (AMD EPYC).", "Together these used 727 vCPU-hours."]}}